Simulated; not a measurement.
{"formula": "Hg2BeTe3", "space_group": "Cmc2_1", "property": "effective masses", "method": {"name": "r²SCAN+rVV10 without spin–orbit coupling or phonons, as the bare bands' conductivity masses, averaged over each edge's carriers at 300 K", "program": "The DFT code and BoltzTraP2 26.3.1", "known_error": "In our tests against HSE06 with spin–orbit coupling, r²SCAN's mean masses were 8% off for the electrons of 12 semiconductors and 13% off for the holes of nine, which were mostly too light."}, "notes": ["A carrier's mass is the harmonic mean over directions.", "The distance to the next band is the least at one k-point, among the states within 0.1 eV of the edge.", "Spin–orbit coupling on its heavy atoms can change the masses markedly.", "The remaining notes are on the crystal's structure and ground state.", "Without spin–orbit coupling, a narrow gap in r²SCAN+rVV10 of a compound of Sb, Te, Hg or Tl can be too wide as well as too narrow.", "With spin–orbit coupling a gap in r²SCAN+rVV10 is usually too narrow, so it needn't be nearer the real one than the gap without."], "structure": {"cell": {"a": 13.102, "b": 7.596, "c": 7.195}, "sites": [["Hg", "8b", 0.1584, 0.1696, 0], ["Be", "4a", 0, 0.3459, 0.494], ["Te", "4a", 0, 0.3686, 0.8377], ["Te", "8b", 0.1506, 0.1866, 0.391]], "relaxed_in": "r²SCAN+rVV10", "starting_structure": "a calculated one from the Open Quantum Materials Database"}, "values": {"electron_mass_mₑ": 0.088, "electron_masses_by_direction_mₑ": {"along a": 0.087, "along b": 0.088, "along c": 0.089}, "electron_density_of_states_mass_mₑ": 0.081, "effective_density_of_conduction_states_at_300_K_per_cm3": 5.8e+17, "conduction_bottom_at": "Γ", "distance_to_the_next_conduction_band_eV": 0.18, "hole_mass_mₑ": 0.46, "hole_masses_by_direction_mₑ": {"along a": 0.27, "along b": 0.59, "along c": 0.96}, "hole_density_of_states_mass_mₑ": 0.57, "effective_density_of_valence_states_at_300_K_per_cm3": 1.1e+19, "valence_top_at": "Γ", "distance_to_the_next_valence_band_eV": 0.01}, "ground_state": {"method": "r²SCAN+rVV10", "program": "dft", "energy_above_hull_meV_per_atom": 13, "magnetic_order": "none"}, "run_times": {"this_property": ["r²SCAN+rVV10 single point with band energies, 6 runs (12 atoms, 72 k-points): from 15 s (bands at 36 k-points) to 39 s (bands at 320 k-points) on 16 vCPUs (AMD EPYC), summing to 2.7 min.", "BoltzTraP2, band interpolation and Boltzmann transport (12 atoms, 5 bands, 349 irreducible k-points): 9 s on 4 vCPUs (AMD EPYC).", "Together these used 44 vCPU-minutes."]}}